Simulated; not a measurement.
{"formula": "Rh3Sb", "space_group": "Pm-3m", "property": "band gap", "method": {"name": "HSE06, without phonons or spin–orbit coupling, but for the values that name the coupling", "program": "dft", "known_error": "In our tests HSE06 closed several narrow gaps, of up to 0.3 eV, and an optical one of 0.75 eV. A zero can also be false where the real crystal has a lower symmetry."}, "values": {"band_gap_eV": 0.0, "band_gap_with_spin_orbit_eV": 0.0}, "structure": {"cell": {"a": 3.926}, "sites": [["Rh", "3c", 0, 0.5, 0.5], ["Sb", "1a", 0, 0, 0]], "relaxed_in": "r²SCAN", "starting_structure": "a calculated one from the Materials Project"}, "ground_state": {"method": "r²SCAN", "program": "dft", "energy_above_hull_meV_per_atom": 9, "band_gap_eV": 0.0, "band_gap_with_spin_orbit_eV": 0.0, "magnetic_order": "none"}, "notes_on_the_results": {"notes": ["When HSE06 is made self-consistent with spin–orbit coupling, there is still no gap."]}, "run_times": {"this_property": ["HSE06 single point (4 atoms, 256 k-points): 6 s on 16 vCPUs (AMD EPYC).", "r²SCAN+SOC single point with band energies (4 atoms, 500 k-points, with a search for the band edges over many further k-points): 9 s on 4 vCPUs (AMD EPYC).", "HSE06+SOC single point (4 atoms, 256 k-points): 33 s on 16 vCPUs (AMD EPYC).", "Together these used 11 vCPU-minutes."]}}